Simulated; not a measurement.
{"formula": "TaW3", "space_group": "P2/m", "property": "phonon-limited electrical resistivity", "method": {"name": "Harmonic phonons and their coupling to the electrons by linear response in PBEsol, with spin–orbit coupling, and then the Boltzmann equation, whose result our own script scales to the converged plasma energy", "program": "dft", "known_error": "In our tests on 16 heavy metals it gave 0.6 to 1.3 times the measured resistivities, and typically 0.85 times."}, "notes": ["Its metals are perfectly ordered here, and a real alloy of them may not be. The resistivity is the ordered model's. Scattering by disorder is left out, and can far outweigh the phonons', so the disordered alloy's may be many times higher.", "The mesh of phonons stands for a supercell 11 Å wide. The electrons' smearing of 0.4 eV, with which the phonons were calculated, can hide a weak charge-density wave. For the sums over the Fermi surface, the phonons and their coupling were interpolated onto a much denser mesh.", "The resistivity that is given without an axis is the inverse of the conductivity's mean over directions, the mean free path is a mean too, and the plasma energy a root mean square.", "The mean free path isn't scaled to the converged plasma energy, and its convergence with the mesh for the Fermi surface wasn't checked. With an eighth of the points on the mesh for the Fermi surface, the resistivity comes out within 1%, and the wire's differs by under 1%. The full mesh's density of states is within 3% of the converged one. The phonons' own mesh wasn't refined. At q = (0, 0, 0.5), q = (0, 0.5, 0.5), q = (0.5, 0, 0) and q = (0.5, 0.5, 0) in the reciprocal axes of the cell that is given, where a distortion would double the primitive cell, the phonons are merely interpolated, so an instability there could be missed.", "In our tests on 19 superconductors, which were without spin–orbit coupling, λ in PBEsol missed the value inferred from experiment by a factor of 1.4 on average.", "It's in PBEsol since we don't run r²SCAN's linear response with spin–orbit coupling."], "caution": "Some of these results are doubtful; see the notes after them.", "values": {"resistivity_300K_microohm_cm": 4.6, "principal_resistivity_300K_microohm_cm": [4.0, 4.5, 5.4], "directions_of_principal_resistivity": ["at 21° to a", "along b", "at 31° to c"], "resistivity_rise_300K_percent_per_K": 0.37, "resistivity_77K_microohm_cm": 0.62, "resistivity_of_8nm_wire_along_best_of_three_axes_300K_microohm_cm": 12, "current_weighted_mean_free_path_300K_nm": 27, "drude_lifetime_300K_fs": 27, "electronic_thermal_conductivity_by_wiedemann_franz_300K_W_per_m_K": 160, "plasma_energy_eV": 6.2, "principal_plasma_energy_eV": [5.6, 6.3, 6.8], "directions_of_principal_plasma_energy": ["at 30° to c", "along b", "at 20° to a"], "root_mean_square_fermi_speed_1e6_m_per_s": 0.82, "states_of_both_spins_at_fermi_level_per_eV_per_atom": 0.36, "electron_phonon_coupling_lambda": 0.16, "transport_electron_phonon_coupling": 0.17, "phonon_energy_below_which_half_of_the_transport_coupling_lies_meV": 20, "phonon_energy_below_which_half_of_the_resistivity_at_77K_lies_meV": 19}, "structure": {"cell": {"a": 2.774, "b": 4.513, "c": 5.293, "beta": 100.1}, "sites": [["Ta", "1a", 0, 0, 0], ["W", "1g", 0.5, 0, 0.5], ["W", "2n", 0.2549, 0.5, 0.7485]], "relaxed_in": "r²SCAN", "starting_structure": "a calculated one from the Alexandria database"}, "ground_state": {"method": "r²SCAN", "program": "dft", "energy_above_hull_meV_per_atom": 19, "magnetic_order": "none"}, "notes_on_the_results": {"notes": ["The values aren't for the structure given, but for the one to which it relaxes again in PBEsol without spin–orbit coupling, where its volume is 1.5% smaller.", "In μΩ cm, the resistivity is 1207 times the transport coupling, λ_tr, over the square of the plasma energy in eV, times 0.95 for how fully 300 K excites the phonons, and times 0.93 for the rest: the current favours the states that scatter least, and the bands change within kT of the Fermi level. The rise with temperature and the value at 77 K are by Ziman's formula, which at 77 K lay 10 to 80% above the full Boltzmann equation in our tests.", "The wire is a square one along a, the best of three directions at right angles, whose walls scatter every electron diffusely. Wires in other directions may differ: in our two tests on cubic metals, they gave up to 7% more in NiAl, and about twice as much in ReO₃.", "The remaining notes are on the crystal's structure and ground state.", "Another structure of this formula, one from OQMD in space group Immm, lies 14 meV per atom below the crystal."]}, "run_times": {"this_property": ["PBEsol single point (4 atoms, 128 k-points): 3 s on 4 vCPUs (Intel Xeon).", "PBEsol relaxation (4 atoms, 520 k-points, 7 steps): 14 s on 4 vCPUs (Intel Xeon).", "PBEsol relaxation (4 atoms, 3,420 k-points, 6 steps): 14 s on 16 vCPUs (Intel Xeon).", "PBEsol+SOC DFPT electron–phonon coupling with its ground state, Boltzmann resistivity and Eliashberg equations (4 atoms, 432 k-points, 16-point q-mesh, 8,192-point fine k- and q-mesh): 73 min on 60 vCPUs (Intel Xeon).", "Together these used 73 vCPU-hours."]}}